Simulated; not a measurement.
{"formula": "Sr4Ag3Bi8", "space_group": "P-4m2", "property": "Bader charges", "method": {"name": "r²SCAN+rVV10, with Bader's analysis of the density", "program": "our DFT code", "known_error": "In our tests on over 100 crystals, our DFT code's and VASP's mean charges of an element differed by 0.01 e in the median, and by about 0.3 e at most, in perchlorates, where our DFT code's match a calculation with all the electrons."}, "notes": ["Sites are numbered by element in the order of the structure's list, and are given only where an element's atoms differ by 0.05 e or more.", "A Bader charge is not an oxidation state: in a salt it's usually smaller, and in an alloy it also counts how the atoms share the space.", "Our own script averages the atoms' charges, and gives any maximum of the density on a bond between two like atoms of a non-metal or metalloid to those atoms.", "Electrons between the atoms, as in an electride, count as an atom's unless the density has a maximum there.", "The values leave out spin–orbit coupling."], "structure": {"cell": {"a": 4.699, "c": 20.62}, "sites": [["Sr", "2g", 0, 0.5, 0.1237], ["Sr", "2g", 0, 0.5, 0.6138], ["Ag", "1a", 0, 0, 0], ["Ag", "1b", 0.5, 0.5, 0], ["Ag", "1c", 0.5, 0.5, 0.5], ["Bi", "2e", 0, 0, 0.2556], ["Bi", "2f", 0.5, 0.5, 0.2551], ["Bi", "2g", 0, 0.5, 0.4243], ["Bi", "2g", 0, 0.5, 0.9151]], "relaxed_in": "r²SCAN+rVV10", "starting_structure": "a calculated one from the Alexandria database"}, "values": {"mean_charges_e": {"Sr": 1.35, "Ag": -0.36, "Bi": -0.54}, "charges_of_unlike_sites_e": {"Ag1": -0.29, "Ag2": -0.29, "Ag3": -0.49, "Bi1": -0.47, "Bi2": -0.5, "Bi3": -0.64, "Bi4": -0.57}, "mean_basin_volumes_Å3": {"Sr": 19.9, "Ag": 23.2, "Bi": 38.3}}, "ground_state": {"method": "r²SCAN+rVV10", "program": "our DFT code", "energy_above_hull_meV_per_atom": 103, "magnetic_order": "none"}, "run_times": {"this_property": ["Our DFT code, r²SCAN+rVV10 single point with Bader charges (15 atoms, 256 k-points): 37 s on 16 vCPUs (Intel Xeon)."]}}